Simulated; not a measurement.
{"formula": "La6Si7Br3", "space_group": "Pmmn", "property": "electric field gradients and quadrupole couplings", "method": {"name": "r²SCAN", "program": "dft", "known_error": "In our tests on 74 crystals, 83 quadrupole couplings of various elements lay typically 10% from the measured ones, and within 25% four times in five, though small ones can be far off."}, "notes": ["The gradients are for atoms at rest. Vzz is the tensor's principal value of largest size. A coupling is the size of eQVzz/h, for the isotope's tabulated quadrupole moment Q (Stone, IAEA, INDC(NDS)-0833, 2021). A site's number counts its element's sites in the structure's order."], "caution": "Some of these results are doubtful; see the notes after them.", "structure": {"origin_choice": 2, "cell": {"a": 4.154, "b": 16.99, "c": 11.913}, "sites": [["La", "2a", 0.25, 0.25, 0.1568], ["La", "2b", 0.25, 0.75, 0.1416], ["La", "4e", 0.25, 0.5056, 0.1434], ["La", "4e", 0.25, 0.631, 0.4341], ["Si", "2a", 0.25, 0.25, 0.6544], ["Si", "4e", 0.25, 0.1263, 0.7556], ["Si", "4e", 0.25, 0.1255, 0.9582], ["Si", "4e", 0.25, 0.6269, 0.9356], ["Br", "2b", 0.25, 0.75, 0.6382], ["Br", "4e", 0.25, 0.0578, 0.3928]], "relaxed_in": "r²SCAN", "starting_structure": "a calculated one from the Materials Project"}, "values": {"sites": {"La1": {"Vzz_1e21_V_per_m2": -6.64, "asymmetry": 0.48, "isotope": "139La", "quadrupole_coupling_size_MHz": 33.1, "highest_NQR_line_MHz": 6.92}, "La2": {"Vzz_1e21_V_per_m2": -1.17, "asymmetry": 0.73, "isotope": "139La", "quadrupole_coupling_size_MHz": 5.84, "highest_NQR_line_MHz": 1.18}, "La3": {"Vzz_1e21_V_per_m2": -5.38, "asymmetry": 0.77, "isotope": "139La", "quadrupole_coupling_size_MHz": 26.8, "highest_NQR_line_MHz": 5.39}, "La4": {"Vzz_1e21_V_per_m2": -4.69, "asymmetry": 0.53, "isotope": "139La", "quadrupole_coupling_size_MHz": 23.4, "highest_NQR_line_MHz": 4.86}, "Si1": {"Vzz_1e21_V_per_m2": -3.14, "asymmetry": 0.59}, "Si2": {"Vzz_1e21_V_per_m2": -3.58, "asymmetry": 0.52}, "Si3": {"Vzz_1e21_V_per_m2": -2.66, "asymmetry": 0.33}, "Si4": {"Vzz_1e21_V_per_m2": 3.22, "asymmetry": 0.8}, "Br1": {"Vzz_1e21_V_per_m2": 9.43, "asymmetry": 0.09, "Vzz_axis": "along c", "isotope": "79Br", "quadrupole_coupling_size_MHz": 70.4, "highest_NQR_line_MHz": 35.2}, "Br2": {"Vzz_1e21_V_per_m2": 7.32, "asymmetry": 0.34, "Vzz_axis": "at 19° to its shortest bond (to La)", "isotope": "79Br", "quadrupole_coupling_size_MHz": 54.6, "highest_NQR_line_MHz": 27.9}}}, "ground_state": {"method": "r²SCAN", "program": "dft", "energy_above_hull_meV_per_atom": 0, "magnetic_order": "none"}, "notes_on_the_results": {"notes": ["By Löwdin's projections, Br1's p orbital along the axis of Vzz holds 1.72 electrons, and the two across it 1.83 each on average; Br2's p orbital along the axis of Vzz holds 1.73 electrons, and the two across it 1.82 each on average. These counts move charge from anions to cations, so they compare only between sites with like neighbours, and to about 0.03 electron. In our tests an imbalance of under 0.2 electron followed the gradient poorly.", "At La1, La2, La3, La4, Si1, Si2, Si3 and Si4, a coarser mesh of k-points may change the gradient by up to a quarter, or by 0.04 × 10²¹ V/m² where it is small.", "Where the asymmetry is near 1, Vzz's sign and axis say little."]}, "run_times": {"this_property": ["r²SCAN single point with electric field gradients, 2 runs (32 atoms): 21 s (72 k-points) and 37 s (162 k-points) on 16 vCPUs (AMD EPYC).", "r²SCAN single point (32 atoms, 108 k-points): 43 s on 16 vCPUs (AMD EPYC).", "Together these used 27 vCPU-minutes."]}}